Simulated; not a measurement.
{"formula": "K2PbO3", "space_group": "Cmc2_1", "property": "spin–orbit splittings at the band edges", "method": {"name": "r²SCAN with spin–orbit coupling", "program": "dft", "known_error": "In our tests on 11 semiconductors with no atom heavier than tellurium, r²SCAN's split-off energies were typically 5% under the measured ones (in Carrier and Wei, arXiv:cond-mat/0403409), while its gaps are usually too narrow, and its spin splittings have had only one test against measurement (Sakano et al., arXiv:1205.3005)."}, "notes": ["The bands, and so the gap, were made self-consistent with spin–orbit coupling, with no atom moved.", "Coordinates of k are in the reciprocal axes of the conventional cell.", "The remaining notes are on the crystal's structure and ground state.", "A real form can lie above another if it is made at high pressure or temperature. DFT can also misrank two forms, as r²SCAN puts rutile above anatase, and hcp Co above bcc.", "The gap in r²SCAN is typically 20 to 30% too narrow, by our tests."], "structure": {"cell": {"a": 10.632, "b": 6.966, "c": 6.007}, "sites": [["K", "8b", 0.1627, 0.1381, 0], ["Pb", "4a", 0, 0.4007, 0.4679], ["O", "4a", 0, 0.1251, 0.3581], ["O", "8b", 0.1332, 0.4656, 0.733]], "relaxed_in": "r²SCAN", "starting_structure": "a calculated one from the Materials Project"}, "values": {"r²SCAN_gap_without_the_coupling_eV": 1.83, "r²SCAN_gap_with_the_coupling_eV": 1.85, "valence_top_at": "near k = (0.17, 0, 0)", "conduction_bottom_at": "Γ", "valence_spin_splitting_meV": 6, "valence_spin_splitting_coefficient_α_eV_Å": "under 0.05", "conduction_spin_splitting_meV": 0, "conduction_spin_splitting_coefficient_α_eV_Å": "under 0.05"}, "ground_state": {"method": "r²SCAN", "program": "dft", "energy_above_hull_meV_per_atom": 29, "magnetic_order": "none"}, "notes_on_the_results": {"notes": ["Without the coupling, neither edge is a threefold level that lies clear of the other bands, so no split-off energy is given.", "Spins at the valence edge: the band's two branches lie 5.7 meV apart. The edge lies 0.098 Å⁻¹ from Γ, where time reversal makes them meet, and 1.8 meV higher than the band there. Near Γ they have no splitting that is linear in k, or one with a coefficient under 0.05 eV Å. The fit gives about 0.032, which is too small to be resolved here.", "Spins at the conduction edge: the band's two branches lie within 1 meV of each other. Near Γ they have no splitting that is linear in k, or one with a coefficient under 0.05 eV Å. The fit gives about 0.018, which is too small to be resolved here.", "The remaining notes are on the crystal's structure and ground state.", "The crystal lies 29 meV per atom above another structure of this formula, a measured one (COD 1527292) in space group P6_3/mcm."]}, "run_times": {"this_property": ["r²SCAN+SOC single point with band energies (12 atoms, 48 k-points, with a search for the band edges over many further k-points): 30 s on 16 vCPUs (AMD EPYC)."]}}